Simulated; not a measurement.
{"formula": "MgVF6", "space_group": "C2", "property": "electric field gradients and quadrupole couplings", "method": {"name": "r²SCAN+U (U = 1 eV on V)", "program": "dft", "known_error": "In our tests on 74 crystals, none a known magnet or with a U, 83 quadrupole couplings lay typically 10% from the measured ones, but small ones can be far off, and in four salts with nearly degenerate d orbitals Fe's Mössbauer splittings were mostly 1.6 to 3 times too large."}, "notes": ["The gradients are for atoms at rest. Vzz is the tensor's principal value of largest size. A coupling is the size of eQVzz/h, for the isotope's tabulated quadrupole moment Q (Stone, IAEA, INDC(NDS)-0833, 2021). A site's number counts its element's sites in the structure's order.", "The gradients are those of the magnetic state, whose order, uneven filling of the orbitals or slight distortion can give a site a gradient or an asymmetry that the structure's symmetry forbids. Where it makes a site's atoms differ, the largest is given. An NQR line leaves out the hyperfine field of that order, which would split it.", "The remaining notes are on the crystal's structure and ground state.", "In our tests on five chlorides and bromides, the gap in r²SCAN with a U was up to 1.5 eV too narrow. We have tested no fluoride, whose gap may be several eV too narrow.", "r²SCAN+U can choose the wrong magnetic order, or give one to a crystal that really has none.", "A U can give moments to a compound with one d electron that really has none, as it does the metal SrVO₃, and VO₂, whose ions really pair.", "With a U, an order of the d orbitals can distort a crystal far more than it really does."], "caution": "Some of these results are doubtful; see the notes after them.", "structure": {"cell": {"a": 4.869, "b": 8.257, "c": 4.569, "beta": 90.59}, "sites": [["Mg", "2a", 0, 0, 0], ["V", "2b", 0, 0.663, 0.5], ["F", "4c", 0.1393, 0.825, 0.2638], ["F", "4c", 0.1682, 0.5179, 0.2581], ["F", "4c", 0.1887, 0.1583, 0.258]], "relaxed_in": "r²SCAN+U (U = 1 eV on V)", "starting_structure": "a calculated one from the Alexandria database"}, "values": {"sites": {"Mg": {"Vzz_1e21_V_per_m2": 0.57, "asymmetry": 0.92, "isotope": "25Mg", "quadrupole_coupling_size_MHz": 2.75, "highest_NQR_line_MHz": 0.736}, "V": {"Vzz_1e21_V_per_m2": 10.6, "asymmetry": 0.04, "Vzz_axis": "at 41° to its shortest bond (to F)", "isotope": "51V", "quadrupole_coupling_size_MHz": 13.4, "highest_NQR_line_MHz": 2.87}, "F1": {"Vzz_1e21_V_per_m2": 9.16, "asymmetry": 0.14}, "F2": {"Vzz_1e21_V_per_m2": 8.7, "asymmetry": 0.44}, "F3": {"Vzz_1e21_V_per_m2": 9.27, "asymmetry": 0.33}}}, "ground_state": {"method": "r²SCAN+U", "program": "dft", "energy_above_hull_meV_per_atom": 19, "magnetic_order": "ferromagnetic", "kind_of_order_is_decided_in_this_method": false}, "notes_on_the_results": {"notes": ["By Löwdin's projections, V's d orbitals hold 2.88 electrons, and dxy + dx²−y² − (dxz + dyz)/2 − dz² is +0.67, with z along the axis of Vzz. These counts move charge from anions to cations, so they compare only between sites with like neighbours, and to about 0.03 electron. A positive imbalance makes Vzz more positive, but uneven p orbitals, which aren't counted, often outweigh it.", "Where the asymmetry is near 1, Vzz's sign and axis say little.", "The remaining notes are on the crystal's structure and ground state.", "The crystal's relaxation began in space group P312 with 8 atoms in the primitive cell, and didn't keep that symmetry.", "The crystal lies 19 meV per atom above another structure of this formula, one from the Materials Project in space group P-1.", "The magnetic order is undecided, since the lowest states are too close to rank with confidence.", "The gap depends on the order: in r²SCAN+U and on the same k-points, another state, with opposed spins and no net moment, has a gap that is 0.13 eV wider.", "The electrons with a U may settle in several states, and this is the lowest that a search found in this cell."]}, "run_times": {"this_property": ["r²SCAN+U single point with electric field gradients (8 atoms, 384 k-points, spin-polarised): 69 s on 4 vCPUs (Intel Xeon).", "r²SCAN+U single point (8 atoms, 384 k-points, spin-polarised): 58 s on 4 vCPUs (Intel Xeon).", "Together these used 8.5 vCPU-minutes."]}}